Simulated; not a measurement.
{"formula": "NbNiRh", "space_group": "Amm2", "property": "relaxed structure and formation energy", "method": {"name": "r²SCAN", "program": "dft", "known_error": "On alloys and other crystals with few anions or none in our tests, it missed measured formation enthalpies by 0.05 eV per atom and volumes by 1.5% on average. Its competing phases and elements may have used any of our builds. Put on one zero, their energies agreed within 0.13 meV per atom in nine of ten, but about one magnetic run in fifty ended in another state."}, "notes": ["A learned potential took the relaxation's first steps, and DFT finished it. No distortion of lower symmetry was looked for, except any that an order of spins or orbitals brings, so the crystal may be unstable against one.", "The hull is built from a list of measured and predicted phases of these elements, in the same method. Most of those were relaxed by a learned potential and then loosely by DFT, which in a few left the potential's cell as it was.", "In our tests the cohesive energies of 22 transition metals missed by 0.4 eV per atom on average, and a compound carries its elements' errors in proportion.", "The states at the Fermi level are averaged over about 0.1 eV.", "A label such as Nb1 counts that element's sites, in the structure's order.", "The formation energy is relative to bcc Nb, ferromagnetic fcc Ni and fcc Rh.", "Our list of phases has no other structure of this formula, so none was compared."], "values": {"formation_energy_eV_per_atom": -0.354, "energy_above_hull_meV_per_atom": 51, "cohesive_energy_eV_per_atom": 5.86, "band_gap_eV": 0.0, "states_at_fermi_level_per_eV_per_atom": 0.52, "unenhanced_sommerfeld_coefficient_mJ_per_K2_per_mol_of_atoms": 1.23, "density_g_per_cm3": 10.03, "volume_Å3_per_atom": 14.05, "magnetic_order": "none", "dimensions_of_bonding": 3, "is_polar": true, "nearest_neighbours_Å": {"Nb–Ni": 2.58, "Nb–Rh": 2.64, "Ni–Rh": 2.64}, "neighbours": {"Nb1": "6 Ni (2 at 2.58 and 4 at 2.68 Å), 4 Rh (2 at 2.66 and 2 at 2.70 Å) and 2 Nb at 2.99 Å [anticuboctahedron]", "Nb2": "6 Rh (2 at 2.64 and 4 at 2.67 Å), 4 Ni (2 at 2.66 and 2 at 2.71 Å) and 2 Nb at 2.99 Å [anticuboctahedron]", "Ni1": "4 Nb (2 at 2.58 and 2 at 2.71 Å), 6 Rh (4 at 2.64 and 2 at 2.73 Å) and 2 Ni at 2.99 Å [anticuboctahedron]", "Ni2": "4 Rh (2 at 2.66 and 2 at 2.70 Å), 6 Nb (2 at 2.66 and 4 at 2.68 Å) and 2 Ni at 2.99 Å [anticuboctahedron]", "Rh1": "4 Ni (2 at 2.66 and 2 at 2.73 Å), 6 Nb (4 at 2.67 and 2 at 2.70 Å) and 2 Rh at 2.99 Å [anticuboctahedron]", "Rh2": "4 Nb (2 at 2.64 and 2 at 2.66 Å), 6 Ni (4 at 2.64 and 2 at 2.70 Å) and 2 Rh at 2.99 Å [anticuboctahedron]"}, "lowest_mixture_of_other_formulas": [{"formula": "NbNi3", "space_group": "Pmmn", "share_of_atoms": 0.444, "formation_energy_eV_per_atom": -0.281, "structure_is_from": "the Materials Project"}, {"formula": "NbRh", "space_group": "P4/mmm", "share_of_atoms": 0.333, "formation_energy_eV_per_atom": -0.452, "structure_is_from": "the Materials Project"}, {"formula": "NbRh3", "space_group": "P6_3/mmc", "share_of_atoms": 0.222, "formation_energy_eV_per_atom": -0.582, "structure_is_from": "the Materials Project"}], "energy_above_that_mixture_meV_per_atom": 51}, "structure": {"cell": {"a": 4.246, "b": 2.994, "c": 13.26}, "sites": [["Nb", "2a", 0, 0, 0], ["Nb", "2b", 0.5, 0, 0.2147], ["Ni", "2a", 0, 0, 0.3415], ["Ni", "2b", 0.5, 0, 0.5485], ["Rh", "2a", 0, 0, 0.6698], ["Rh", "2b", 0.5, 0, 0.8788]], "relaxed_in": "r²SCAN", "before_relaxation": {"source": "a calculated one from the Alexandria database", "space_group": "Amm2", "cell": {"a": 4.312, "b": 2.964, "c": 13.592}, "sites": [["Nb", "2a", 0, 0, 0], ["Nb", "2b", 0.5, 0, 0.2165], ["Ni", "2a", 0, 0, 0.3392], ["Ni", "2b", 0.5, 0, 0.5501], ["Rh", "2a", 0, 0, 0.6688], ["Rh", "2b", 0.5, 0, 0.8816]]}}, "notes_on_the_results": {"notes": ["No lower state came from starting with parallel or opposed spins."]}, "run_times": {"relaxation_and_ground_state": ["The learned potential PET-OMat, first guess at the structure, which DFT may not use (6 atoms): 8 s on 4 vCPUs (Intel Xeon).", "r²SCAN single point, 9 runs: from 12 s (6 atoms, 480 k-points, light settings) to 1.7 min (12 atoms, 240 k-points, spin-polarised, light settings) on 4 vCPUs (Intel Xeon), summing to 5.9 min.", "r²SCAN single point, 3 runs (12 atoms, 240 k-points, spin-polarised, light settings): 13 to 36 s each on 16 vCPUs, summing to 69 s.", "r²SCAN relaxation (6 atoms, 450 k-points, 6 steps): 32 s on 4 vCPUs (Intel Xeon).", "r²SCAN single point with band energies (6 atoms, 560 k-points, bands at 415 k-points): 17 s on 16 vCPUs (Intel Xeon).", "Together these used 49 vCPU-minutes."]}}